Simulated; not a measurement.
{"formula": "C8H16N2O4", "space_group": "P2_1/c", "property": "band gap", "method": {"name": "HSE06, without phonons or spin–orbit coupling, but for the values that name the coupling", "program": "dft", "known_error": "In our tests on crystals of molecules or rare-gas atoms, HSE06's gap was 2 to 4.6 eV narrower than our G₀W₀'s and 3.8 narrower than one measured band gap, though 0.3 above one edge of absorption."}, "notes": ["Coordinates of k are in the reciprocal axes of the conventional cell."], "caution": "The crystal's structure or ground state is in some doubt; see the notes after the results.", "values": {"band_gap_eV": 6.36, "gap_type": "indirect, but nearly direct", "valence_top_at": "Γ", "conduction_bottom_at": "zone-boundary point k = (0.5, 0, 0)", "least_direct_gap_eV": 6.37, "least_direct_gap_at": "zone-boundary point k = (0.5, 0, 0)", "band_gap_with_spin_orbit_eV": 6.36}, "structure": {"cell": {"a": 3.923, "b": 11.014, "c": 10.971, "beta": 95.58}, "sites": [["C", "4e", 0.0796, 0.0626, 0.0053], ["C", "4e", 0.2301, 0.1217, 0.5516], ["C", "4e", 0.2164, 0.0908, 0.1358], ["C", "4e", 0.4465, 0.7348, 0.2289], ["H", "4e", 0.0394, 0.6446, 0.9453], ["H", "4e", 0.1069, 0.6326, 0.526], ["H", "4e", 0.2743, 0.6626, 0.1926], ["H", "4e", 0.2844, 0.0714, 0.9451], ["H", "4e", 0.2694, 0.0777, 0.465], ["H", "4e", 0.3195, 0.0636, 0.6289], ["H", "4e", 0.631, 0.7541, 0.1633], ["H", "4e", 0.3018, 0.683, 0.7433], ["O", "4e", 0.1855, 0.0226, 0.2234], ["O", "4e", 0.4314, 0.2313, 0.5526], ["N", "4e", 0.3798, 0.198, 0.1543]], "relaxed_in": "r²SCAN+rVV10", "starting_structure": "a measured one from the Crystallography Open Database"}, "ground_state": {"method": "r²SCAN+rVV10", "program": "dft", "energy_above_hull_meV_per_atom": 281, "band_gap_eV": 5.18, "magnetic_order": "none"}, "notes_on_the_results": {"notes": ["Spin–orbit coupling doesn't change the gap in r²SCAN on this structure, and so is taken not to change HSE06's.", "The remaining notes are on the crystal's structure and ground state.", "Its volume ends 10% smaller and its cell's a ends 8% shorter than in the measured structure from which it began. The calculation leaves out thermal and zero-point expansion."]}, "run_times": {"this_property": ["HSE06 single point with band energies (60 atoms, 12 k-points, bands at 5 k-points): 38 s on 16 vCPUs (Intel Xeon).", "r²SCAN single point, 2 runs (60 atoms): 10 s (20 k-points) and 19 s (90 k-points) on 16 vCPUs (Intel Xeon).", "r²SCAN single point with band energies, 2 runs (60 atoms, 20 k-points): 10 s (bands at 74 k-points) and 26 s (bands at 26 k-points) on 16 vCPUs.", "r²SCAN+SOC single point with band energies (60 atoms, 20 k-points, with a search for the band edges over many further k-points): 29 s on 16 vCPUs (Intel Xeon).", "Together these used 35 vCPU-minutes.", "Of these, the runs added for a study of the band edges with spin–orbit coupling (methods run: r²SCAN, r²SCAN+SOC) used 25 vCPU-minutes.", "A calculation may also rest on runs that weren't added for it."]}}